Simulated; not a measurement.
{"material": "Al₃Sc(111) on BN(0001) (layered boron nitride structure)", "family": "metal films on ceramics with which they would react", "design": {"metal": "Al3Sc(111)", "substrate": "hBN(0001)"}, "interface": "Al₃Sc(111) on BN(0001) (layered boron nitride structure)", "metal_structure": "L1₂", "model": "A clean film on a clean face, at 0 K. It is strained to a common cell with at least six of its atoms to a layer, and never to a smaller one or a multiple of that, even where the two lattices match, so it usually meets the face at many different sites. The work of adhesion is the work to part them, or twice the metal's surface energy if that is less. The contact angle follows from it by the Young–Dupré equation.", "method": "r²SCAN+rVV10 with PAW at 450 eV, in the DFT code. The learned potential PET-MAD searched for the face's reconstruction and the film's placing, and DFT relaxed the lowest that it found, with the ceramic's lower half held and the film's outer layers rigid. There is no dipole correction. Each material's crystal and surface energy, and an insulator's band edges, were calculated once beforehand, and aren't among this design's timed runs.", "check_against_measurements": {"summary": "This method failed its check. On 45 pairs that would react, changes in the work of adhesion were 1.3 J/m² from those of liquid drops, mostly read at second hand, where 0.45 was allowed and predicting none gives 0.94. Under half of the large changes had the right sign. The drops' works were divided by 0.78, for temperature. A real drop lies on the products of its reaction, while this film lies on the unreacted crystal. The angle was not scored, and the height and any barrier are unchecked.", "properties": {}}, "warnings": ["The film is perfectly ordered, and none of its elements is let gather at a face. Its contact angle is only formal."], "work_of_adhesion_J_per_m2": 0.33, "work_to_part_J_per_m2": 0.33, "work_to_part_before_sides_relax_J_per_m2": 0.33, "work_to_part_by_PET_MAD_J_per_m2": 0.03, "given_back_as_sides_relax_J_per_m2": {"film": 0.0, "ceramic": 0.01}, "contact_angle_degrees": 142, "metal_surface_energy_J_per_m2": 1.5, "ceramic_surface_energy_mean_of_both_faces_J_per_m2": 0.2, "first_layer_above_highest_ceramic_atom_angstrom": 3.75, "first_layer_to_nearest_ceramic_atom": {"Al–B": {"least_angstrom": 3.79, "mean_angstrom": 3.87, "film_atoms": 9, "film_atoms_near_the_least": 9, "near_means_within_angstrom": 0.35}, "Al–N": {"least_angstrom": 3.83, "mean_angstrom": 3.88, "film_atoms": 9, "film_atoms_near_the_least": 9, "near_means_within_angstrom": 0.35}, "Sc–B": {"least_angstrom": 3.98, "mean_angstrom": 3.99, "film_atoms": 3, "film_atoms_near_the_least": 3, "near_means_within_angstrom": 0.35}, "Sc–N": {"least_angstrom": 3.9, "mean_angstrom": 3.96, "film_atoms": 3, "film_atoms_near_the_least": 3, "near_means_within_angstrom": 0.35}}, "in_the_top_angstrom_of_a_cell_of_the_bare_face": "1 N and 1 B", "area_angstrom2": 86.6, "film_principal_strains": [0.001, 0.001], "angle_as_laid_between_film_shortest_in_plane_bond_and_face_shortest_repeat_degrees": 30.0, "k_mesh": [3, 3, 1], "electron_barrier_with_HSE06_edges_eV": 3.05, "ceramic_HSE06_gap_on_its_mesh_eV": 5.73, "barrier_range_over_the_middle_atoms_eV": 0.05, "barrier_definition": "The bulk's HSE06 conduction edge, lined up on the electrostatic potential at the slab's middle atoms, less the slab's r²SCAN+rVV10 Fermi level. The range is the span of those atoms' line-ups. That span is between single sites of a thin, relaxed slab, and isn't the mean's error. In 173 test designs the innermost atoms alone moved the mean by at most about 0.25 eV.", "bulk_HSE06_and_r2SCAN_edges_seconds_on_16_CPUs": 17, "crystals": ["Al₃Sc is indexed in Pm-3m, with a = 4.079 Å, as DFT relaxed it. It started from the Materials Project's entry mp-2121, which PET-MAD relaxed first."], "structure_relaxed_by_PET_MAD": {"cell_angstrom": [[10.002, 0.0, 0.0], [-5.001, 8.662, 0.0], [0.0, 0.0, 33.219]], "elements": ["B", "B", "B", "B", "B", "B", "B", "B", "B", "B", "B", "B", "B", "B", "B", "B", "N", "N", "N", "N", "N", "N", "N", "N", "N", "N", "N", "N", "N", "N", "N", "N", "B", "B", "B", "B", "B", "B", "B", "B", "B", "B", "B", "B", "B", "B", "B", "B", "N", "N", "N", "N", "N", "N", "N", "N", "N", "N", "N", "N", "N", "N", "N", "N", "B", "B", "B", "B", "B", "B", "B", "B", "B", "B", "B", "B", "B", "B", "B", "B", "N", "N", "N", "N", "N", "N", "N", "N", "N", "N", "N", "N", "N", "N", "N", "N", "B", "B", "B", "B", "B", "B", "B", "B", "B", "B", "B", "B", "B", "B", "B", "B", "N", "N", "N", "N", "N", "N", "N", "N", "N", "N", "N", "N", "N", "N", "N", "N", "Al", "Al", "Al", "Al", "Al", "Al", "Al", "Al", "Al", "Sc", "Sc", "Sc", "Al", "Al", "Al", "Al", "Al", "Al", "Al", "Al", "Al", "Sc", "Sc", "Sc", "Al", "Al", "Al", "Al", "Al", "Al", "Al", "Al", "Al", "Sc", "Sc", "Sc", "Al", "Al", "Al", "Al", "Al", "Al", "Al", "Al", "Al", "Sc", "Sc", "Sc"], "positions_angstrom": [[1.26, 0.726, 5.502], [0.01, 2.892, 5.502], [-1.24, 5.057, 5.502], [-2.49, 7.223, 5.502], [3.761, 0.726, 5.502], [2.511, 2.892, 5.502], [1.26, 5.057, 5.502], [0.01, 7.223, 5.502], [6.261, 0.726, 5.502], [5.011, 2.892, 5.502], [3.761, 5.057, 5.502], [2.511, 7.223, 5.502], [8.762, 0.726, 5.502], [7.512, 2.892, 5.502], [6.261, 5.057, 5.502], [5.011, 7.223, 5.502], [0.01, 1.448, 5.5], [-1.24, 3.614, 5.5], [-2.49, 5.779, 5.5], [-3.741, 7.944, 5.5], [2.511, 1.448, 5.5], [1.26, 3.614, 5.5], [0.01, 5.779, 5.5], [-1.24, 7.944, 5.5], [5.011, 1.448, 5.5], [3.761, 3.614, 5.5], [2.511, 5.779, 5.5], [1.26, 7.944, 5.5], [7.512, 1.448, 5.5], [6.262, 3.614, 5.5], [5.011, 5.779, 5.5], [3.761, 7.944, 5.5], [-0.0, 1.444, 8.813], [-1.25, 3.609, 8.813], [-2.5, 5.775, 8.813], [-3.751, 7.94, 8.813], [2.5, 1.444, 8.813], [1.25, 3.609, 8.813], [-0.0, 5.775, 8.813], [-1.25, 7.94, 8.813], [5.001, 1.444, 8.813], [3.751, 3.609, 8.813], [2.5, 5.775, 8.813], [1.25, 7.94, 8.813], [7.502, 1.444, 8.813], [6.251, 3.609, 8.813], [5.001, 5.775, 8.813], [3.751, 7.94, 8.813], [1.25, 0.722, 8.813], [0.0, 2.887, 8.813], [-1.25, 5.053, 8.813], [-2.5, 7.218, 8.813], [3.751, 0.722, 8.813], [2.5, 2.887, 8.813], [1.25, 5.053, 8.813], [0.0, 7.218, 8.813], [6.251, 0.722, 8.813], [5.001, 2.887, 8.813], [3.751, 5.053, 8.813], [2.5, 7.218, 8.813], [8.752, 0.722, 8.813], [7.502, 2.887, 8.813], [6.251, 5.053, 8.813], [5.001, 7.218, 8.813], [1.241, 0.739, 12.488], [-0.01, 2.905, 12.485], [-1.26, 5.07, 12.483], [-2.51, 7.236, 12.488], [3.741, 0.739, 12.487], [2.491, 2.905, 12.487], [1.241, 5.07, 12.486], [-0.01, 7.236, 12.486], [6.242, 0.739, 12.483], [4.991, 2.905, 12.483], [3.741, 5.07, 12.487], [2.491, 7.236, 12.488], [8.742, 0.739, 12.486], [7.492, 2.905, 12.48], [6.242, 5.07, 12.483], [4.991, 7.236, 12.489], [-0.01, 1.461, 12.486], [-1.26, 3.627, 12.48], [-2.511, 5.792, 12.483], [-3.761, 7.958, 12.488], [2.49, 1.461, 12.486], [1.24, 3.627, 12.485], [-0.01, 5.792, 12.483], [-1.26, 7.958, 12.488], [4.991, 1.461, 12.482], [3.741, 3.627, 12.485], [2.49, 5.792, 12.487], [1.24, 7.958, 12.485], [7.491, 1.461, 12.479], [6.241, 3.627, 12.478], [4.991, 5.792, 12.486], [3.741, 7.958, 12.488], [-0.02, 1.457, 15.935], [-1.27, 3.622, 15.932], [-2.521, 5.787, 15.919], [-3.77, 7.953, 15.928], [2.481, 1.457, 15.926], [1.231, 3.622, 15.933], [-0.02, 5.788, 15.924], [-1.27, 7.953, 15.91], [4.98, 1.457, 15.915], [3.731, 3.623, 15.919], [2.481, 5.788, 15.926], [1.231, 7.954, 15.909], [7.482, 1.456, 15.921], [6.231, 3.622, 15.93], [4.981, 5.788, 15.908], [3.732, 7.953, 15.909], [1.23, 0.735, 15.946], [-0.02, 2.901, 15.934], [-1.27, 5.066, 15.91], [-2.52, 7.231, 15.922], [3.73, 0.735, 15.898], [2.481, 2.901, 15.92], [1.23, 5.067, 15.944], [-0.019, 7.232, 15.905], [6.231, 0.736, 15.899], [4.981, 2.9, 15.926], [3.731, 5.067, 15.904], [2.481, 7.232, 15.914], [8.732, 0.735, 15.906], [7.482, 2.9, 15.947], [6.231, 5.066, 15.907], [4.982, 7.231, 15.906], [6.51, 5.813, 20.552], [16.508, 0.032, 20.563], [11.511, 2.92, 20.566], [14.044, 4.386, 20.562], [9.037, 7.272, 20.561], [9.044, 1.503, 20.564], [4.038, 7.231, 20.556], [14.047, 1.459, 20.555], [9.045, 4.34, 20.572], [6.529, 2.922, 20.616], [11.527, 5.807, 20.61], [11.528, 0.036, 20.615], [8.212, 2.919, 22.959], [13.213, 5.807, 22.955], [13.215, 0.031, 22.955], [15.69, 1.464, 22.953], [10.692, 4.354, 22.956], [5.688, 7.238, 22.952], [5.688, 4.381, 22.953], [10.69, 7.266, 22.953], [10.691, 1.493, 22.956], [8.197, 0.033, 23.026], [13.199, 2.919, 23.027], [8.195, 5.807, 23.027], [14.868, 2.921, 25.363], [9.867, 5.809, 25.363], [9.867, 0.034, 25.363], [7.366, 4.365, 25.363], [12.367, 7.252, 25.363], [12.368, 1.478, 25.363], [7.366, 1.478, 25.363], [12.368, 4.365, 25.363], [7.366, 7.252, 25.363], [4.866, 5.809, 25.363], [14.868, 0.034, 25.363], [9.867, 2.921, 25.363], [6.533, 5.809, 27.718], [16.535, 0.034, 27.718], [11.534, 2.921, 27.718], [14.034, 4.365, 27.718], [9.034, 7.252, 27.718], [9.034, 1.478, 27.718], [4.032, 7.252, 27.718], [14.034, 1.478, 27.718], [9.034, 4.365, 27.718], [6.533, 2.921, 27.718], [11.534, 5.809, 27.718], [11.534, 0.034, 27.718]]}, "structure_relaxed_by_DFT": {"cell_angstrom": [[10.002, 0.0, 0.0], [-5.001, 8.662, 0.0], [0.0, 0.0, 33.219]], "elements": ["B", "B", "B", "B", "B", "B", "B", "B", "B", "B", "B", "B", "B", "B", "B", "B", "N", "N", "N", "N", "N", "N", "N", "N", "N", "N", "N", "N", "N", "N", "N", "N", "B", "B", "B", "B", "B", "B", "B", "B", "B", "B", "B", "B", "B", "B", "B", "B", "N", "N", "N", "N", "N", "N", "N", "N", "N", "N", "N", "N", "N", "N", "N", "N", "B", "B", "B", "B", "B", "B", "B", "B", "B", "B", "B", "B", "B", "B", "B", "B", "N", "N", "N", "N", "N", "N", "N", "N", "N", "N", "N", "N", "N", "N", "N", "N", "B", "B", "B", "B", "B", "B", "B", "B", "B", "B", "B", "B", "B", "B", "B", "B", "N", "N", "N", "N", "N", "N", "N", "N", "N", "N", "N", "N", "N", "N", "N", "N", "Al", "Al", "Al", "Al", "Al", "Al", "Al", "Al", "Al", "Sc", "Sc", "Sc", "Al", "Al", "Al", "Al", "Al", "Al", "Al", "Al", "Al", "Sc", "Sc", "Sc", "Al", "Al", "Al", "Al", "Al", "Al", "Al", "Al", "Al", "Sc", "Sc", "Sc", "Al", "Al", "Al", "Al", "Al", "Al", "Al", "Al", "Al", "Sc", "Sc", "Sc"], "positions_angstrom": [[1.26, 0.726, 5.502], [0.01, 2.892, 5.502], [-1.24, 5.057, 5.502], [-2.49, 7.223, 5.502], [3.761, 0.726, 5.502], [2.511, 2.892, 5.502], [1.26, 5.057, 5.502], [0.01, 7.223, 5.502], [6.261, 0.726, 5.502], [5.011, 2.892, 5.502], [3.761, 5.057, 5.502], [2.511, 7.223, 5.502], [8.762, 0.726, 5.502], [7.512, 2.892, 5.502], [6.261, 5.057, 5.502], [5.011, 7.223, 5.502], [0.01, 1.448, 5.5], [-1.24, 3.614, 5.5], [-2.49, 5.779, 5.5], [-3.741, 7.944, 5.5], [2.511, 1.448, 5.5], [1.26, 3.614, 5.5], [0.01, 5.779, 5.5], [-1.24, 7.944, 5.5], [5.011, 1.448, 5.5], [3.761, 3.614, 5.5], [2.511, 5.779, 5.5], [1.26, 7.944, 5.5], [7.512, 1.448, 5.5], [6.262, 3.614, 5.5], [5.011, 5.779, 5.5], [3.761, 7.944, 5.5], [0.0, 1.444, 8.813], [-1.25, 3.609, 8.813], [-2.5, 5.775, 8.813], [-3.751, 7.94, 8.813], [2.5, 1.444, 8.813], [1.25, 3.609, 8.813], [0.0, 5.775, 8.813], [-1.25, 7.94, 8.813], [5.001, 1.444, 8.813], [3.751, 3.609, 8.813], [2.5, 5.775, 8.813], [1.25, 7.94, 8.813], [7.502, 1.444, 8.813], [6.251, 3.609, 8.813], [5.001, 5.775, 8.813], [3.751, 7.94, 8.813], [1.25, 0.722, 8.813], [0.0, 2.887, 8.813], [-1.25, 5.053, 8.813], [-2.5, 7.218, 8.813], [3.751, 0.722, 8.813], [2.5, 2.887, 8.813], [1.25, 5.053, 8.813], [0.0, 7.218, 8.813], [6.251, 0.722, 8.813], [5.001, 2.887, 8.813], [3.751, 5.053, 8.813], [2.5, 7.218, 8.813], [8.752, 0.722, 8.813], [7.502, 2.887, 8.813], [6.251, 5.053, 8.813], [5.001, 7.218, 8.813], [1.273, 0.722, 12.154], [0.023, 2.888, 12.155], [-1.228, 5.053, 12.153], [-2.478, 7.218, 12.152], [3.774, 0.722, 12.152], [2.523, 2.888, 12.154], [1.273, 5.053, 12.153], [0.023, 7.219, 12.151], [6.274, 0.722, 12.149], [5.024, 2.888, 12.151], [3.774, 5.053, 12.151], [2.523, 7.219, 12.15], [8.774, 0.722, 12.152], [7.524, 2.888, 12.151], [6.274, 5.053, 12.151], [5.024, 7.218, 12.151], [0.023, 1.444, 12.155], [-1.228, 3.609, 12.154], [-2.478, 5.775, 12.152], [-3.728, 7.94, 12.153], [2.523, 1.444, 12.155], [1.273, 3.609, 12.156], [0.023, 5.775, 12.153], [-1.228, 7.94, 12.151], [5.024, 1.444, 12.15], [3.773, 3.609, 12.152], [2.523, 5.775, 12.152], [1.273, 7.94, 12.149], [7.524, 1.444, 12.151], [6.274, 3.609, 12.151], [5.024, 5.775, 12.15], [3.773, 7.94, 12.151], [0.04, 1.447, 15.515], [-1.209, 3.612, 15.496], [-2.46, 5.778, 15.47], [-3.71, 7.941, 15.49], [2.543, 1.447, 15.509], [1.291, 3.611, 15.53], [0.039, 5.779, 15.505], [-1.209, 7.944, 15.478], [5.042, 1.446, 15.471], [3.792, 3.612, 15.491], [2.543, 5.778, 15.508], [1.291, 7.943, 15.481], [7.542, 1.446, 15.482], [6.292, 3.614, 15.463], [5.042, 5.778, 15.473], [3.792, 7.944, 15.487], [1.292, 0.724, 15.53], [0.041, 2.89, 15.512], [-1.21, 5.056, 15.485], [-2.459, 7.221, 15.474], [3.792, 0.725, 15.478], [2.541, 2.89, 15.51], [1.291, 5.057, 15.544], [0.04, 7.222, 15.479], [6.292, 0.724, 15.469], [5.042, 2.89, 15.471], [3.792, 5.056, 15.486], [2.541, 7.222, 15.488], [8.793, 0.725, 15.491], [7.542, 2.89, 15.481], [6.292, 5.056, 15.458], [5.041, 7.221, 15.477], [6.447, 5.818, 19.267], [16.45, 0.048, 19.259], [11.45, 2.931, 19.259], [13.995, 4.402, 19.258], [8.993, 7.288, 19.26], [8.991, 1.514, 19.267], [3.993, 7.238, 19.262], [13.993, 1.462, 19.269], [8.99, 4.353, 19.254], [6.477, 2.932, 19.398], [11.479, 5.818, 19.366], [11.478, 0.046, 19.389], [8.179, 2.933, 21.704], [13.177, 5.82, 21.694], [13.178, 0.045, 21.702], [15.63, 1.459, 21.704], [10.63, 4.35, 21.694], [5.628, 7.236, 21.701], [5.627, 4.406, 21.704], [10.63, 7.29, 21.694], [10.63, 1.518, 21.702], [8.145, 0.046, 21.753], [13.146, 2.933, 21.752], [8.144, 5.82, 21.752], [14.813, 2.933, 24.094], [9.812, 5.82, 24.094], [9.812, 0.046, 24.094], [7.312, 4.377, 24.094], [12.313, 7.264, 24.094], [12.313, 1.489, 24.094], [7.312, 1.489, 24.094], [12.313, 4.377, 24.094], [7.312, 7.264, 24.094], [4.811, 5.82, 24.094], [14.813, 0.046, 24.094], [9.812, 2.933, 24.094], [6.478, 5.82, 26.449], [16.48, 0.046, 26.449], [11.479, 2.933, 26.449], [13.98, 4.377, 26.449], [8.979, 7.264, 26.449], [8.979, 1.489, 26.449], [3.978, 7.264, 26.449], [13.98, 1.489, 26.449], [8.979, 4.377, 26.449], [6.478, 2.933, 26.449], [11.479, 5.82, 26.449], [11.479, 0.046, 26.449]]}, "notes_on_the_results": {"warnings": ["By PET-MAD's energies of known phases, these two would react, by 0.23 eV an atom. This is their contact before any new phase has grown."]}, "run_times": ["search of a film's placings with PET-MAD (176 atoms): 208 s on 16 vCPUs (AMD EPYC).", "r²SCAN+rVV10 relaxation of a slab, 5 runs (48 to 176 atoms): 60 to 1,136 s each on 16 vCPUs (AMD EPYC, Intel Xeon).", "r²SCAN+rVV10 levels of a slab (176 atoms): 55 s on 16 vCPUs (AMD EPYC)."]}